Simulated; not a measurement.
{"formula": "As2Se3", "space_group": "P2_1/c", "property": "point defect", "of": {"defect": "interstitial Ni"}, "method": {"name": "r²SCAN+rVV10 supercell at one k-point, searched from several starting structures in PBEsol, corrected for its size, and set against HSE06's band edges, with the energies of the states that are stable or nearly so from a larger supercell of 120 atoms", "program": "VASP 6.6.1, with our DFT code for the band edges and the permittivity, and pydefect 0.10.1 for the correction", "known_error": "Twenty-nine levels of Ti to Cu, nearly all in tetrahedral semiconductors, were 0.2 eV from measured ones on average, but both in gaps of over 3.5 eV were 0.8 too high; formation energies were 0.5 eV off for Schottky and Frenkel pairs, nearly all in halides, and a like calculation of neutral oxygen vacancies was 0.8 eV off; those tests had no larger supercell."}, "notes": ["Charges from +4 to 0 were calculated, in a supercell of 60 atoms whose images lie 10.0 Å apart. There, at one mean-value k-point, away from Γ, VASP relaxed 74 defect structures with PBEsol, and then, with r²SCAN+rVV10, the best at each charge that the defect held. A relaxation stops, often at its first step in the second functional, once it is predicted to gain under 4 meV more in the first or 8 meV in the second, and that gain is counted. One that runs out of steps may have up to 50 meV left. The size correction (after Kumagai and Oba) uses a static permittivity of 7.4 to 14.9 by axis.", "Only its likeliest places were calculated, so a lower one may have been missed. Only the nearest neighbours are listed, so longer bonds may be left out.", "The remaining notes are on the crystal's structure and ground state.", "The gap in r²SCAN+rVV10 is typically 20 to 30% too narrow, by our tests."], "caution": "Some of these results are doubtful; see the notes after them.", "values": {"host_band_gap_eV": 2.0, "stable_charges": [2, 1, 0], "further_charges_may_be_stable": true, "transition_levels": [{"charges": "+2/+1", "above_valence_band_eV": 0.49, "below_conduction_band_eV": 1.51}, {"charges": "+1/0", "above_valence_band_eV": 0.73, "below_conduction_band_eV": 1.27}], "formation_energy_with_fermi_level_at_valence_band_top_eV": {"+3": 0.01, "+2": -0.24, "+1": 0.25, "0": 0.99}, "formation_energy_with_fermi_level_in_mid_gap_eV": 0.99, "growth_for_these_energies": {"favours_the_defect": "most", "chemical_potentials_from_elements_at_0_K_eV": {"Ni": -0.75}, "in_equilibrium_with": ["solid NiSe₂ from the Materials Project", "solid NiAsSe from the Materials Project"]}, "unpaired_electrons": {"+2": 2, "+1": 1, "0": 0}, "capture_of_a_carrier": {"charge_before": 1, "captures": "electron", "zero_phonon_line_eV": 1.27, "relaxation_energy_eV": 0.88, "mean_phonon_energy_meV": null, "huang_rhys_factor": null, "classical_barrier_to_nonradiative_capture_eV": null, "emission_peak_if_radiative_eV": null, "emission_width_at_300_K_eV": null}}, "structure": {"cell": {"a": 4.327, "b": 10.001, "c": 12.799, "beta": 109.23}, "sites": [["As", "4e", 0.1074, 0.1756, 0.4892], ["As", "4e", 0.374, 0.1972, 0.7646], ["Se", "4e", 0.1291, 0.6195, 0.5972], ["Se", "4e", 0.3164, 0.0914, 0.3468], ["Se", "4e", 0.4409, 0.7022, 0.3782]], "relaxed_in": "r²SCAN+rVV10", "starting_structure": "a measured one from the Crystallography Open Database"}, "ground_state": {"method": "r²SCAN+rVV10", "program": "our DFT code", "energy_above_hull_meV_per_atom": 0, "magnetic_order": "none"}, "notes_on_the_results": {"notes": ["Aligned by the mean electrostatic potential, HSE06's valence-band top lies 0.24 eV below r²SCAN+rVV10's, and its conduction-band bottom 0.27 eV above r²SCAN+rVV10's, whose gap is 1.49 eV with the supercell's settings. Unless it is said below, a deep level stays put while those edges move, so its depth changes by that edge's shift.", "With r²SCAN+rVV10, VASP also relaxed the states that are stable or nearly so in a larger supercell, of 120 atoms whose images lie 15.7 Å apart, and corrected them likewise. That changed their energies by +0.09 eV at +3, +0.05 eV at +2, 0.00 eV at +1 and 0.00 eV at 0. The results include those changes, while the structures, the relaxation that follows a capture and any other state's energy are the first cell's. Counting from the valence-band top, the first cell alone gave (+2/+1) at 0.54 eV; (+1/0) at 0.73 eV.", "At a charge of +2, with two unpaired electrons and 72% of the atoms' spin on one Ni, it has 6 Se at 2.51 to 2.74 Å. At a charge of +1, with one unpaired electron and 76% of the atoms' spin on one Ni, it has 6 Se at 2.44 to 2.85 Å. At a charge of 0, it has 3 Se at 2.31 to 2.36 Å and 2 As at 2.33 Å.", "From its element at 0 K, whatever else that would form, it costs 0.75 eV less.", "At a charge of +1 the defect can capture an electron from the conduction-band bottom, which frees 1.27 eV. The atoms then rearrange, by 36.9 amu^½ Å in mass-weighted distance, and give 0.88 eV to phonons, so the emission peaks at 0.39 eV. Of that relaxation, 0.03 eV is the correction for the cell's size, mostly for the ions' polarisation beyond it. The motion and its forces are only those within the cell. An atom moves by 1.5 Å or more, so that distance is too long if a like site lies nearer. By the forces that set off that motion, the phonons' mean energy is 6 meV, and so the Huang–Rhys factor is 136. That makes the band 0.18 eV wide at half its height in the cold, and 0.50 eV at 300 K. The two states' parabolas cross 0.04 eV up, which is the classical barrier to capture without light. Any error in HSE06's gap passes into these energies. One pair of parabolas doesn't describe so long a move, so the phonons' energy, the Huang–Rhys factor and the barrier can't be trusted. This isn't the light of a transition within Ni's own d or f shells, which wasn't calculated. By these energies so much of what the capture frees goes to phonons that it would hardly give light, so its peak and width are only for information. In our tests in GaN, this method's emission peaks were 0.15 to 0.9 eV too low.", "At a charge of +4 at least one starting structure didn't settle, or rearranged the whole cell, and is left out. Where Ni has a partly filled d or f shell, its levels are less sure, since r²SCAN misplaces such a shell. No run was made at a negative charge, since the search stops where PBEsol shows no level of the defect's own for more electrons, so such a state isn't ruled out.", "With the Fermi level at the valence-band top, the formation energy is 1.06 eV at a charge of +4. By these runs that charge is never stable, and in a larger cell the defect may not keep it.", "With the Fermi level less than 0.12 eV above the valence-band top its energy is below zero, so it would form until it had pushed the Fermi level back.", "The functionals r²SCAN+rVV10, HSE06 and DD-RSH-CAM agree that this defect can turn positive (a donor level), and that it is stable at a charge of +2, +1 and 0. A level counts here however deep it is, and needn't dope the crystal. Further charges may be stable in each. Of the levels that can be compared, (+2/+1) differs most: r²SCAN+rVV10, HSE06 and DD-RSH-CAM put it 24%, 26% and 72% of the way up their gaps, and differ by 48% of the gap. Levels that aren't settled in DD-RSH-CAM are left out of this comparison, and the functionals may differ more on those. These results aren't independent: each hybrid starts from r²SCAN+rVV10's structures and spins and tries no other charge, and r²SCAN+rVV10 takes HSE06's band edges."]}, "run_times": {"this_property": ["Our DFT code, r²SCAN single point (20 atoms, 20 k-points): 11 s on 4 vCPUs (AMD EPYC).", "Our DFT code, r²SCAN single point (20 atoms, 84 k-points): 28 s on 16 vCPUs (Intel Xeon).", "Our DFT code, r²SCAN single point with band energies, 4 runs (20 atoms): from 7 s (48 k-points, bands at 4 k-points) to 19 s (20 k-points, bands at 61 k-points) on 16 vCPUs, summing to 57 s.", "Our DFT code, HSE06 single point with band energies (20 atoms, 24 k-points, bands at 6 k-points): 3.5 min on 32 vCPUs (AMD EPYC).", "Our DFT code, r²SCAN DFPT Γ-point phonons, permittivity and Born charges with their ground state (20 atoms, 45 k-points, 140-point k-mesh for the density and further k-points of its own for the field's response): 4.2 min on 16 vCPUs (AMD EPYC).", "pydefect, finite-size charge corrections, 62 runs: 2 to 4 s each on 4 vCPUs (AMD EPYC), summing to 2.8 min.", "Its runs, timed or not, include those on the perfect crystal, and any on an element, but not those behind its hull of competing phases."]}}